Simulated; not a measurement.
{"formula": "K2MgTe2", "space_group": "Ibam", "property": "relaxed structure and formation energy", "method": {"name": "r²SCAN+rVV10", "program": "dft", "known_error": "On compounds with a large volume per atom in our tests, it missed measured formation enthalpies by 0.06 eV per atom and volumes by 1.7% on average. Its competing phases and elements may have used any of our builds. Put on one zero, their energies agreed within 0.13 meV per atom in nine of ten, but about one magnetic run in fifty ended in another state."}, "notes": ["A learned potential took the relaxation's first steps, and DFT finished it. No distortion of lower symmetry was looked for, except any that an order of spins or orbitals brings, so the crystal may be unstable against one.", "The values with spin–orbit coupling rest on a further run, with no atom moved. All the others leave it out.", "The hull is built from a list of measured and predicted phases of these elements, in the same method. Most of those were relaxed by a learned potential and then loosely by DFT, which in a few left the potential's cell as it was.", "The formation energy is relative to bcc K, hcp Mg and trigonal Te.", "Our list of phases has no other structure of this formula, so none was compared.", "The gap in r²SCAN+rVV10 is typically 20 to 30% too narrow, by our tests."], "values": {"formation_energy_eV_per_atom": -1.232, "energy_above_hull_meV_per_atom": 0, "cohesive_energy_eV_per_atom": 2.97, "band_gap_eV": 2.96, "gap_is_direct": false, "least_direct_gap_eV": 3.14, "density_g_per_cm3": 3.22, "volume_Å3_per_atom": 36.93, "magnetic_order": "none", "formation_energy_with_spin_orbit_eV_per_atom": -1.225, "band_gap_with_spin_orbit_eV": 2.91, "least_direct_gap_with_spin_orbit_eV": 2.91, "dimensions_of_bonding": 3, "is_polar": false, "nearest_neighbours_Å": {"Mg–Te": 2.8, "K–Te": 3.49}, "neighbours": {"K": "6 Te at 3.49 to 4.04 Å and 2 Mg at 3.64 Å [KTe₆ octahedron, uneven bonds, angles 69 to 104°]", "Mg": "4 Te at 2.80 Å [MgTe₄ tetrahedron, angles 103 to 113°]", "Te": "2 Mg at 2.80 Å (77° apart) and 6 K at 3.49 to 4.04 Å"}, "shortest_distances_of_other_pairs_Å": {"Mg–Mg": 3.49}, "lowest_mixture_of_other_formulas": [{"formula": "K2Mg2Te3", "space_group": "C2/c", "share_of_atoms": 0.56, "formation_energy_eV_per_atom": -1.18, "structure_is_from": "Alexandria"}, {"formula": "K6MgTe4", "space_group": "P6_3mc", "share_of_atoms": 0.44, "formation_energy_eV_per_atom": -1.244, "structure_is_from": "Alexandria"}], "energy_above_that_mixture_meV_per_atom": -24}, "structure": {"cell": {"a": 7.507, "b": 14.108, "c": 6.974}, "sites": [["K", "8j", 0.1703, 0.3563, 0], ["Mg", "4a", 0, 0, 0.25], ["Te", "8j", 0.2052, 0.1099, 0]], "relaxed_in": "r²SCAN+rVV10", "before_relaxation": {"source": "a calculated one, made by putting other elements into a structure from the Materials Project or the Crystallography Open Database and relaxing it with the learned potential PET-OMat", "space_group": "Ibam", "cell": {"a": 7.707, "b": 14.263, "c": 7.058}, "sites": [["K", "8j", 0.1658, 0.3572, 0], ["Mg", "4a", 0, 0, 0.25], ["Te", "8j", 0.2038, 0.1089, 0]]}}, "notes_on_the_results": {"notes": ["Through its 4 Te, Mg shares edges with 2 Mg. That count leaves out K.", "The relaxed crystal is itself among the listed phases, one built by analogy with a form of K₂ZnTe₂.", "No moments survive from a start with parallel spins.", "The band gap is indirect, from a point near k = (0.24, 1, 0) to Γ. The least direct gap lies at Γ. Here k is in the reciprocal axes of the conventional cell."]}, "run_times": {"relaxation_and_ground_state": ["The learned potential PET-MAD, first guess at the structure, which DFT may not use (10 atoms): 10 s on 4 vCPUs (AMD EPYC).", "r²SCAN+rVV10 single point, 2 runs (10 atoms): 10 s (16 k-points) and 12 s (32 k-points, spin-polarised) on 4 vCPUs (Intel Xeon).", "r²SCAN+rVV10 relaxation (10 atoms, 32 k-points, 6 steps): 25 s on 4 vCPUs (Intel Xeon Platinum 8488C).", "r²SCAN+rVV10 relaxation (10 atoms, 120 k-points, 2 steps): 3 s on one H100 GPU.", "r²SCAN+rVV10 single point with band energies, 2 runs (10 atoms, 32 k-points): 6 s (bands at 17 k-points) and 26 s (bands at 61 k-points) on 4 vCPUs.", "r²SCAN+rVV10+SOC single point with band energies (10 atoms, 16 k-points, bands at 11 k-points): 35 s on 4 vCPUs (Intel Xeon Platinum 8375C).", "Together these used 8.3 vCPU-minutes and 3 s of an H100."]}}